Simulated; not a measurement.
{"conductor": "Mo (bcc)", "boundary": "Σ13 (510)[001] symmetric tilt boundary", "disorientation_deg": 22.6, "guest": "Sn", "series": ["The resistance that guests add to the Σ13 (510)[001] symmetric tilt boundary of Mo (bcc)", "The resistance that Sn adds to conductors' grain boundaries"], "method": "Landauer transmission at zero bias between two semi-infinite perfect crystals, from plane-wave PAW DFT in our DFT code, in r²SCAN, PBEsol and LAK (the meta-GGA of Lebeda, Aschebrock and Kümmel), all on one structure. The junction's potential comes from a slab of 80 atoms, with about 15 Å or more of each crystal, k-points that span 38 Å or more, a Gaussian smearing of 0.1 eV and no search for lower electronic states. Each crystal's potential comes from a bulk run of its own. The plane waves fade out smoothly around 450 eV in r²SCAN, 300 eV in PBEsol and 570 eV in LAK. The conductance per area, G, is averaged over the electrons' energies at 300 K, with the atoms at rest, and is summed over 1,256 inequivalent k-points in r²SCAN, which the program refined. With G₁ and G₂ the perfect crystals' ballistic conductances, the specific resistance is 1/G − (1/G₁ + 1/G₂)/2, a formula that takes the arriving electrons' directions to be randomised. 1 fΩ m² is 10⁻¹⁵ Ω m². Those sizes and methods are of the cell with 3.95 guests per nm². The clean boundary has the same cutoffs, in its own repeat.", "structure_found_by": "The clean boundary is flat, ordered and at 0 K. 3,068 trials on interatomic potentials, ranked by the learned potential PET-MAD, proposed its forms. r²SCAN relaxed the best in a periodic bicrystal, whose boundaries are about 13 Å apart, and this is the lowest that ended soundly, or the simplest that ties with it. It was then set between two perfect crystals at r²SCAN's lattice, which were held at the offset of that bicrystal's grains, and r²SCAN relaxed the 20 Å between them again, in a slab with about 7 Å or more of each. At 1.32 guests per nm², a learned potential proposed the guest's sites, r²SCAN relaxed 6 of them, and the lowest sound one was taken. Each denser cell starts from that site in a smaller repeat, with no new search, so it needn't be the lowest form at its coverage, and whether it would form wasn't calculated. Every cell was relaxed as a bicrystal with guests at one of its two boundaries, whose grains could part and slide, and then between perfect crystals as the clean one was. The guests are an ordered array, and not a random one. The dilute guest had no moment over 0.1 μB, so no cell has spin.", "tests": "On 15 ordered grain boundaries in 11 conductors, 25 Å of each crystal in the slab changed the resistance by at most 0.5%. Relaxing a region about 10 Å thicker around each of those boundaries changed its resistance by at most 2%. As a second code, SIESTA with TBtrans repeated 200 of our smaller ordered boundaries in PBEsol, on the same structures and by the same formula. Of those, 95 had a guest, and 183 were drawn at random. It gave no result on 2 more. Our DFT code's whole resistance differed from SIESTA's by a median 1.3%, and by at most 20%. In seven null tests, in which the guest was the host's own atom in a shaken supercell, the resistance came within 1.5% of the clean boundary's, and our margin for a real change is twice that. Without the refined run, what the guests add in the main method moved by a median 0.2% of the clean boundary's resistance, and by at most 3%, in 51 cells of 19 cases. A null test at copper's coherent twin was then 3.6% off, so without that run the margin is 7% at a boundary that reflects under a tenth.", "lab_check": "We found no usable measurement of what a known amount of an impurity adds to a boundary's resistance. On elemental metals' clean boundaries this method missed its lab check, as in earlier studies, since real polycrystals resisted up to several times as much.", "the_dilute_site": {"about": "In r²SCAN, PBEsol and RPBE, on r²SCAN's structures, scaled to each method's lattice, at a fixed length and at 0 K. A negative energy favours the boundary over the guest's lowest site in the bulk. In 20 tests, twice the area moved such an energy by about 0.04 eV on average (3 to 6% of the mean size), and by 0.2 eV at most. The lab check above isn't of these energies.", "sort": "in place of Mo", "distance_from_the_boundary's_plane_A": 0.0, "segregation_energy_eV": {"r²SCAN": -1.19, "PBEsol": -1.18, "RPBE": -1.18}}, "by_coverage": [{"guests_per_nm2": 1.32, "guests'_spacing_along_their_rows_and_between_those_A": [9.3, 8.1], "doubts": ["Some of these results are doubtful; see the notes after them."], "results": {"r²SCAN": {"specific_resistance_fOhm_m2": 0.792, "conductance_per_fOhm_m2": 0.624, "perfect_crystal's_ballistic_conductance_per_fOhm_m2": 1.23, "percent_of_channels_reflected": 49.4, "program's_estimate_of_the_k_sum's_error_in_the_conductance_percent": 0.8}, "PBEsol": {"specific_resistance_fOhm_m2": 0.753, "conductance_per_fOhm_m2": 0.6496, "perfect_crystal's_ballistic_conductance_per_fOhm_m2": 1.27, "percent_of_channels_reflected": 48.9, "program's_estimate_of_the_k_sum's_error_in_the_conductance_percent": 0.8}, "LAK": {"specific_resistance_fOhm_m2": 0.843, "conductance_per_fOhm_m2": 0.5945, "perfect_crystal's_ballistic_conductance_per_fOhm_m2": 1.19, "percent_of_channels_reflected": 50.1, "program's_estimate_of_the_k_sum's_error_in_the_conductance_percent": 0.8}}, "clean_boundary's_specific_resistance_fOhm_m2": {"r²SCAN": 0.588, "PBEsol": 0.56, "LAK": 0.625}, "added_resistance_fOhm_m2": {"r²SCAN": 0.204, "PBEsol": 0.193, "LAK": 0.218}, "added_as_percent_of_the_clean": {"r²SCAN": 35, "PBEsol": 34, "LAK": 35}, "agreement": "All 3 methods with a value have it raise the resistance, by 34% to 35%.", "in_r²SCAN": {"guest's_neighbours_within_1.25_times_its_shortest_bonds_A": {"Mo": [2.99, 2.99, 2.99, 2.99, 3.04, 3.04, 3.04, 3.04, 3.14, 3.14, 3.16, 3.16, 3.3, 3.61, 3.61]}, "widening_over_the_clean_boundary_A": 0.08, "grains'_slide_from_the_start_A": 0.0, "largest_change_in_a_distance_under_3.5_A_from_the_start_A": 0.03, "guest's_Bader_charge_e": -0.19}, "notes_on_the_results": {"doubts": ["In r²SCAN and PBEsol and LAK this cell or the clean one lacks the second, refined self-consistent run, so their difference is less sure."]}}, {"guests_per_nm2": 3.95, "guests'_spacing_along_their_rows_and_between_those_A": [3.2, 8.0], "doubts": ["Some of these results are doubtful; see the notes after them."], "results": {"r²SCAN": {"specific_resistance_fOhm_m2": 0.982, "conductance_per_fOhm_m2": 0.5582, "perfect_crystal's_ballistic_conductance_per_fOhm_m2": 1.24, "percent_of_channels_reflected": 54.8, "program's_estimate_of_the_k_sum's_error_in_the_conductance_percent": 0.8}, "PBEsol": {"specific_resistance_fOhm_m2": 0.934, "conductance_per_fOhm_m2": 0.5816, "perfect_crystal's_ballistic_conductance_per_fOhm_m2": 1.27, "percent_of_channels_reflected": 54.3, "program's_estimate_of_the_k_sum's_error_in_the_conductance_percent": 0.8}, "LAK": {"specific_resistance_fOhm_m2": 1.04, "conductance_per_fOhm_m2": 0.5325, "perfect_crystal's_ballistic_conductance_per_fOhm_m2": 1.2, "percent_of_channels_reflected": 55.4, "program's_estimate_of_the_k_sum's_error_in_the_conductance_percent": 0.7}}, "clean_boundary's_specific_resistance_fOhm_m2": {"r²SCAN": 0.588, "PBEsol": 0.56, "LAK": 0.625}, "added_resistance_fOhm_m2": {"r²SCAN": 0.394, "PBEsol": 0.374, "LAK": 0.416}, "added_as_percent_of_the_clean": {"r²SCAN": 67, "PBEsol": 67, "LAK": 67}, "agreement": "All 3 methods with a value have it raise the resistance, by 67%.", "in_r²SCAN": {"guest's_neighbours_within_1.25_times_its_shortest_bonds_A": {"Mo": [3.08, 3.08, 3.08, 3.08, 3.09, 3.09, 3.09, 3.09, 3.14, 3.14, 3.28, 3.69, 3.69], "Sn": [3.15, 3.15]}, "widening_over_the_clean_boundary_A": 0.23, "grains'_slide_from_the_start_A": 0.01, "largest_change_in_a_distance_under_3.5_A_from_the_start_A": 0.12, "guest's_Bader_charge_e": -0.15}, "notes_on_the_results": {"doubts": ["In r²SCAN and PBEsol and LAK this cell or the clean one lacks the second, refined self-consistent run, so their difference is less sure."]}}], "the_boundary": {"about": "In r²SCAN, for the clean boundary in the periodic bicrystal. A bond joins atoms within 3.8 Å. An atom is disturbed if its neighbours lie, as a root mean square, over a tenth of the shortest bond from their places in either grain.", "lattice_constants_A": [3.151, 3.151, 3.151], "energy_J_m2": 1.951, "excess_volume_A3_per_A2": 0.21, "repeat's_area_A2": 25.3, "the_boundary's_plane_is": "a mirror", "disturbed_atoms_per_nm2": 23.7, "net_bonds_missing_per_nm2": 11.9, "shortest_distances_A": {"bicrystal": {"Mo–Mo": 2.54}, "bulk": {"Mo–Mo": 2.73}}}, "structure_at_3.95_guests_per_nm2": {"guest's_place_among_the_atoms_between_counted_from_0": 16, "repeat_in_the_plane_A": [[3.1508, 0.0, 0.0], [-1.5754, 8.0329, 0.0]], "lower_crystal": {"fills_the_heights_below_A": 3.204, "vectors_A": [[3.1508, 0.0, 0.0], [1.5754, 8.0329, 0.0], [0.0, -3.0896, 0.6179]], "atoms_A": [["Mo", 1.583, 0.003, 6.602]]}, "atoms_between_A": [["Mo", 0.008, 7.416, 3.514], ["Mo", 0.008, 4.327, 4.126], ["Mo", 0.008, 1.233, 4.75], ["Mo", 1.583, 6.181, 5.37], ["Mo", 1.583, 3.094, 5.98], ["Mo", 1.584, 0.007, 6.615], ["Mo", 0.008, 4.949, 7.222], ["Mo", 0.008, 1.856, 7.83], ["Mo", 1.584, 6.797, 8.46], ["Mo", 1.584, 3.685, 9.043], ["Mo", 1.584, 0.606, 9.715], ["Mo", 0.009, 5.577, 10.289], ["Mo", 0.008, 2.432, 10.884], ["Mo", 1.586, 7.431, 11.571], ["Mo", 1.583, 4.265, 12.027], ["Mo", 0.014, 6.151, 13.32], ["Sn", 1.589, 1.402, 13.32], ["Mo", 1.595, 4.265, 14.613], ["Mo", 1.592, 7.431, 15.068], ["Mo", 0.019, 2.432, 15.756], ["Mo", 0.019, 5.577, 16.35], ["Mo", 1.594, 0.606, 16.924], ["Mo", 1.594, 3.685, 17.596], ["Mo", 1.594, 6.797, 18.179], ["Mo", 0.019, 1.856, 18.809], ["Mo", 0.019, 4.949, 19.417], ["Mo", 1.595, 0.007, 20.024], ["Mo", 1.595, 3.094, 20.66], ["Mo", 1.595, 6.181, 21.269], ["Mo", 0.02, 1.233, 21.889], ["Mo", 0.02, 4.327, 22.513], ["Mo", 0.02, 7.416, 23.125]], "upper_crystal": {"fills_the_heights_above_A": 23.435, "vectors_A": [[-3.1508, 0.0, 0.0], [-1.5754, -8.0329, 0.0], [0.0, 3.0896, 0.6179]], "atoms_A": [["Mo", 1.596, 0.003, 20.037]]}}, "run_times": ["r²SCAN relaxation between two leads, in our DFT code (54 atoms): 13 s on one H200.", "r²SCAN relaxation of a bicrystal and its third vector, in our DFT code (126 atoms): 12 s on one H100.", "r²SCAN relaxation of a bicrystal and its third vector, in our DFT code (126 atoms): 202 s on 32 vCPUs (Intel Xeon).", "r²SCAN relaxation between two leads, in our DFT code, 2 runs (54 to 162 atoms): 70 to 957 s each on 32 vCPUs (AMD EPYC 9755, Intel Xeon).", "r²SCAN transmission in our DFT code, 2 runs (80 to 240 atoms): 107 to 321 s each on one H100.", "PBEsol transmission in our DFT code, 3 runs (80 to 240 atoms): 41 to 319 s each on one H100.", "LAK transmission in our DFT code, 2 runs (80 to 240 atoms): 134 to 450 s each on one H100.", "r²SCAN transmission in our DFT code (80 atoms): 797 s on 32 vCPUs (Intel Xeon).", "LAK transmission in our DFT code (80 atoms): 962 s on 32 vCPUs (AMD EPYC 9755).", "r²SCAN relaxation of a bicrystal and its third vector, in our DFT code, 2 runs (42 atoms): 22 to 320 s each on 16 vCPUs (Intel Xeon)."]}